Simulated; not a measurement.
{"formula": "N2H3I3", "space_group": "P2_1/m", "property": "refractive index and optical absorption", "method": {"name": "r²SCAN+rVV10 by independent particles, moved to HSE06's gap, without excitons, local fields, phonons or spin–orbit coupling", "program": "dft", "known_error": "In our tests on 54 crystals with direct gaps over 1.2 eV, it missed the refractive index measured below the gap by 3% on average, while Abbe numbers were about a quarter too high, and absorption near the edge was often only half the measured."}, "notes": ["Local fields would lower the index and the absorption most for light polarised perpendicular to its chains. If p, d or f levels of I form a band edge, spin–orbit coupling mixes them, which can brighten a weak or forbidden transition, though not one that parity forbids, and can shrink the spread between polarisations.", "The onsets share the error of HSE06's gap. In our tests on 150 semiconductors to which it gave 1 to 4 eV, HSE06 missed the measured gap by 0.3 eV on average, and was up to about 1 eV too narrow in ionic ones.", "Coordinates of k are in the reciprocal axes of the conventional cell."], "caution": "Some of these results are doubtful; see the notes after them.", "values": {"refractive_index_at_long_wavelengths": 2.43, "electronic_permittivity": 5.89, "refractive_index_at_589_nm": 2.84, "refractive_index_at_589_nm_by_polarisation": {"at 37° from c": 2.59, "along b": 2.96, "at 29° from a": 3.04}, "birefringence_at_long_wavelengths": 0.233, "birefringence_at_589_nm": 0.445, "abbe_number": null, "onset_of_direct_absorption_at_1_per_μm_eV": 1.74, "onset_above_band_gap_eV": 0.32, "onset_of_direct_absorption_at_10_per_μm_eV": 2.27, "direct_absorption_at_589_nm_per_μm": 7.3, "efficiency_of_an_ideal_solar_cell_0.5_μm_thick_by_direct_absorption_percent": 21.7}, "structure": {"cell": {"a": 6.213, "b": 7.51, "c": 7.032, "beta": 98}, "sites": [["N", "2e", 0.0469, 0.25, 0.8193], ["N", "2e", 0.5448, 0.25, 0.2633], ["H", "2e", 0.3907, 0.25, 0.2967], ["H", "4f", 0.4343, 0.6398, 0.8161], ["I", "2a", 0, 0, 0], ["I", "2e", 0.3657, 0.25, 0.7363], ["I", "2e", 0.8166, 0.25, 0.5532]], "relaxed_in": "r²SCAN+rVV10", "starting_structure": "a measured one from the Crystallography Open Database"}, "ground_state": {"method": "r²SCAN+rVV10", "program": "dft", "energy_above_hull_meV_per_atom": 397, "magnetic_order": "none"}, "notes_on_the_results": {"notes": ["Every transition is moved up by 0.61 eV, which makes the least direct gap 1.73 eV, as in HSE06. The band gap in HSE06 is 1.42 eV, and without phonons nothing is absorbed between the two.", "The transition across r²SCAN+rVV10's least direct gap, at a point near k = (0.33, 0, 0.33), is weak: its Kane energy 2|p|²/m is 0.51 eV, as a mean over polarisations. The first transition at that point whose mean Kane energy is 1 eV or more lies 1.60 eV higher.", "Some polarisation reaches 1 per μm at 1.73 eV, and at 2.53 eV all of them do, a spread of 0.80 eV. The first polarisation lies along b and the last at 45° from a, 90° apart.", "Up to 9 eV, the mean ε₂, smoothed by 0.1 eV, has peaks of 5.2 at 3.0 eV and 6.0 at 5.2 eV.", "Light of 589 nm lies above the direct gap, so the index there is the real part of a complex one, which we haven't tested and which can change fast with the wavelength. The mean index rises by 0.0229 from 656 to 486 nm, for an Abbe number of 80.3, which doesn't count, since the crystal absorbs at or near those wavelengths.", "Sunlight (AM1.5G) offers 32.0 mA/cm² above the band gap of 1.42 eV, of which a film 500 nm thick on a mirror, with no reflection at its front, absorbs 21.2 by direct transitions. With only the radiative loss of a perfect absorber with that gap, a film's efficiency would be 21.7%. With so indirect a gap a real film also absorbs with a phonon's help, as silicon does, and could be far more efficient.", "The remaining notes are on the crystal's structure and ground state.", "At its size, the gap in r²SCAN+rVV10 is typically 20 to 40% too narrow, by our tests, and can be under half the real one."]}, "run_times": {"this_property": ["HSE06 single point with band energies (16 atoms, 54 k-points, bands at 5 k-points): 23 s on 16 vCPUs (AMD EPYC).", "r²SCAN+rVV10 single point with independent-particle optics (16 atoms, 112 k-points, 127 bands, k·p interpolation between the k-points): 26 s on 16 vCPUs (AMD EPYC).", "r²SCAN+rVV10 single point with independent-particle optics (16 atoms, 112 k-points, 1 k-point for the optics, 23 empty bands): 17 s on 16 vCPUs (AMD EPYC).", "Together these used 18 vCPU-minutes."]}}